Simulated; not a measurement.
{"formula": "Na2CaMgBi2", "space_group": "Pmc2_1", "property": "Bader charges", "method": {"name": "r²SCAN+rVV10, with Bader's analysis of the density", "program": "our DFT code", "known_error": "In our tests on over 100 crystals, our DFT code's and VASP's mean charges of an element differed by 0.01 e in the median, and by about 0.3 e at most, in perchlorates, where our DFT code's match a calculation with all the electrons."}, "notes": ["A Bader charge is not an oxidation state: in a salt it's usually smaller, and in an alloy it also counts how the atoms share the space.", "Our own script averages the atoms' charges, and gives any maximum of the density on a bond between two like atoms of a non-metal or metalloid to those atoms.", "The values leave out spin–orbit coupling.", "The remaining notes are on the crystal's structure and ground state.", "The ground state's two gaps alone don't show whether spin–orbit coupling has inverted the bands.", "Without spin–orbit coupling, the gap in r²SCAN+rVV10 of a compound of Pb, Bi or Po can be far wider than the real one, as it is in PbTe and Bi₂Te₃.", "With spin–orbit coupling a gap in r²SCAN+rVV10 is usually too narrow, unless the bands are inverted, so it needn't be nearer the real one than the gap without."], "values": {"mean_charges_e": {"Na": 0.8, "Ca": 1.39, "Mg": 1.46, "Bi": -2.23}, "mean_basin_volumes_Å3": {"Na": 11.2, "Ca": 16.2, "Mg": 8.7, "Bi": 63.5}}, "structure": {"cell": {"a": 4.781, "b": 9.22, "c": 7.907}, "sites": [["Na", "2a", 0, 0.1682, 0], ["Na", "2b", 0.5, 0.0806, 0.3183], ["Ca", "2a", 0, 0.4437, 0.3647], ["Mg", "2b", 0.5, 0.3126, 0.7042], ["Bi", "2a", 0, 0.159, 0.6007], ["Bi", "2b", 0.5, 0.381, 0.0794]], "relaxed_in": "r²SCAN+rVV10", "starting_structure": "a calculated one, made by putting other elements into a structure from the Materials Project or the Crystallography Open Database and relaxing it with the learned potential PET-OMat"}, "ground_state": {"method": "r²SCAN+rVV10", "program": "our DFT code", "energy_above_hull_meV_per_atom": 0, "magnetic_order": "none"}, "run_times": {"this_property": ["Our DFT code, r²SCAN+rVV10 single point with Bader charges (12 atoms, 108 k-points): 77 s on 4 vCPUs (Intel Xeon)."]}}